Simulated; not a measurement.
{"film": "amorphous In–Ga oxide (In:Ga = 1:2)", "defect": "one added H", "method": "Plane-wave PAW DFT in VASP 6.6.1, with the potentials In_d, Ga_d_GW, Zn, O and H, at 450 eV, in a periodic amorphous cell of about 72 metal atoms, made self-consistent at the one k-point (¼, ¼, ¼). Each run begins with a rough one in PBEsol, which in a charged cell gives a BRMIX warning, as it starts from neutral atoms. Every run is a single point at a structure that r²SCAN relaxed in our DFT code, in a cell that a learned potential had quenched. A defect's structure is a minimum from a search about one site. It needn't be the lowest there, nor its charge the stable one. The cell has one defect for about 100 O, and a uniform background cancels any charge. Its O are matched to the perfect film's by the least movement, which also names any vacant site, and a distance from the defect is from the nearest of that site and its H. r²SCAN and LAK are meta-GGAs, and HSE06 is a screened hybrid. A quadrupole coupling, as NMR sees it, is C_Q = eQV_zz/h, where V_zz is the largest principal value in size of the electric field gradient at the nucleus, with the atoms at rest and no spin. η is that tensor's asymmetry, from 0 to 1, and near 1 the sign of C_Q means little. Q is 2.85783 for ²H, −25.58 for ¹⁷O, 772 for ¹¹⁵In, 107 for ⁷¹Ga and 122 for ⁶⁷Zn, in mb (Pyykkö, Mol. Phys. 116, 1328, 2018), the last good to 8%. The cores are frozen, so their polarisation is left out. The atoms described are any H, any hydroxyl's O, the nearest metal to any H on metal and, where electrons are trapped, the nearby metal or pair of metals whose spheres gain most s electrons in r²SCAN. Beside an H, those must also match the metals that hold the electrons in our DFT code. If that leaves no O or no metal, the most changed one is added, which is that within 4 Å whose 1s level the defect moves most, up or down. In, Ga and Zn count as bonded to O within 2.65, 2.35 and 2.5 Å, and to H within 2.45, 2.2 and 2.25, and H to O within 1.3.", "film's_making": "The film is modelled by 8 cubic, periodic and stoichiometric cells of 180 atoms, with no surface and no hydrogen of their own. A learned potential cooled each from a melt, at 10 K/ps from 1,900 to 700 K, at no pressure. r²SCAN relaxed the cells to zero pressure, though a cube keeps a shear stress of about 1 GPa, and aged them: it put a vacancy (neutral, and +2) or a proton at each O, or a hydride beside each metal atom, relaxed, undid that and relaxed again, and kept any form that was over 0.04 eV lower with no O–O or metal–metal bond. A wider search can still find lower ones. A sputtered or ALD film isn't made so, and its structure may differ.", "known_errors": "Against PySCF's r²SCAN with all electrons in 11 small molecules, the gradients at In, Ga and Zn were on average 10 to 12% too small with the usual potentials, and 2 to 4% with semicore ones, which free the next s and p shells. With either they were about 4% too small at O, and 3% too large at H. In four cells of amorphous InGaZnO₄, semicore potentials raised In's by 10%, Ga's by 9% and Zn's by 4%. No value here is corrected for that. In five defects' cells with the usual potentials, a cutoff of 600 eV or four k-points moved an element's in r²SCAN by under 1% on average. No larger cell was tried, and no second code has repeated a film.", "lab_check": "Against seven measured couplings of Zn, Ga and O in crystalline oxides and hydroxides, r²SCAN's median miss was 20%, which misses our bar of 15%, LAK's 20% and HSE06's 18%. r²SCAN's were 20 to 26% too small at three Ga, 43% at the one Zn, and up to 17% too large at three O. With semicore potentials, which we tried afterwards, its median miss was 18%. We found none at In or H, or in a film.", "series": "Quadrupole couplings: added H atoms in amorphous In–Ga oxide (In:Ga = 1:2)", "cell": {"name": "cell 4, site 93", "atoms_with_no_defect": "In24 Ga48 O108", "side_Å": 13.1, "film's_density_g/cm³": 5.82}, "charge": "+1", "hydrogen_is": "a hydroxyl", "atoms_within_4_Å_of_the_defect_or_described_below,_by_their_numbers_in_this_cell,_xyz_in_Å": "H 180: 0.00 0.00 0.00; O 146: 0.48 -0.03 -0.84; O 170: -1.54 0.53 1.63; Ga 67: 2.34 0.35 -0.51; O 114: 0.41 -1.95 1.42; O 142: 1.96 0.47 1.43; In 4: -0.79 -0.86 -2.30; O 110: -2.60 -0.33 -1.03; Ga 35: 2.21 -1.38 1.66; Ga 59: -3.07 -0.02 0.75; In 7: -0.78 -1.01 2.94; In 6: -0.99 2.60 1.91; O 135: 0.62 3.27 0.61; O 130: 3.16 -1.26 -0.06; Ga 43: 2.05 2.43 1.53; O 154: 2.67 0.78 -2.34; O 156: 2.97 2.17 -0.16; O 151: 0.22 2.90 -2.38; O 165: -1.69 0.70 -3.31; O 93: 0.88 2.17 3.02; Ga 42: 0.48 -3.74 1.01; O 100: 0.73 -2.10 -3.24", "about_this_form": ["The film doesn't go back once this defect is undone, so its changes include a lasting rearrangement."], "nuclei": [{"nucleus": "²H of atom 180", "is": "a hydroxyl's H", "neighbours_(and_how_many_O_each_metal_has)": "nearest O at 0.971 and 2.31 Å; its O has Ga at 1.92 Å (5 O), In at 2.10 Å (5 O)", "C_Q_MHz": {"r²SCAN": 0.277, "LAK": 0.277, "HSE06": 0.278}, "η": {"r²SCAN": 0.11, "LAK": 0.12, "HSE06": 0.11}}, {"nucleus": "¹⁷O of atom 146", "is": "a hydroxyl's O", "neighbours_(and_how_many_O_each_metal_has)": "Ga at 1.92 Å (5 O), In at 2.10 Å (5 O); H at 0.971 Å", "from_the_defect_Å": 0.97, "in_the_perfect_film": "Ga at 1.77 Å (4 O), In at 2.01 Å (5 O)", "moved_from_there_Å": 0.14, "in_the_perfect_film_in_r²SCAN": {"C_Q_MHz": -6.23, "η": 0.58}, "C_Q_MHz": {"r²SCAN": 7.86, "LAK": 7.53, "HSE06": 8.05}, "η": {"r²SCAN": 0.51, "LAK": 0.62, "HSE06": 0.48}}, {"nucleus": "¹¹⁵In of atom 4", "is": "the most changed metal within 4 Å", "neighbours": "O at 2.05, 2.06, 2.10, 2.18 and 2.27 Å; nearest metal Ga at 3.25 Å", "from_the_defect_Å": 2.58, "in_the_perfect_film": "O at 2.01, 2.10, 2.11, 2.25 and 2.26 Å; nearest metal Ga at 3.27 Å", "moved_from_there_Å": 0.23, "in_the_perfect_film_in_r²SCAN": {"C_Q_MHz": -282, "η": 0.76}, "C_Q_MHz": {"r²SCAN": 220, "LAK": 215, "HSE06": 229}, "η": {"r²SCAN": 0.42, "LAK": 0.42, "HSE06": 0.41}}], "other_atoms_within_4_Å": {"columns": "the atom (and its neighbours), its distance from the defect in Å, C_Q in MHz in the perfect film in r²SCAN, the same here in r²SCAN, LAK and HSE06, and η here in r²SCAN", "rows": ["O 170 (In2Ga) 2.30 6.60 5.61 5.22 5.86 0.44", "Ga 67 (5 O, was 4 O) 2.42 22.5 -11.9 -11.9 -12.4 0.77", "O 114 (InGa2) 2.44 6.14 4.92 4.58 5.12 0.37", "O 142 (Ga3) 2.47 4.63 4.91 4.58 5.12 0.69", "O 110 (In2Ga2) 2.82 2.02 1.93 1.74 2.08 0.51", "Ga 35 (4 O) 3.09 15.2 -24.6 -24.9 -25.6 0.80", "Ga 59 (4 O) 3.16 11.7 13.8 14.0 14.3 0.33", "In 7 (5 O) 3.20 168 165 164 171 0.73", "In 6 (6 O, was 5 O) 3.38 -195 -159 -158 -168 0.51", "O 135 (InGa2) 3.38 5.58 5.46 5.19 5.61 0.65", "O 130 (Ga3) 3.41 5.39 5.02 4.63 5.23 0.56", "Ga 43 (5 O) 3.53 9.2 -10.9 -11.0 -11.1 0.28", "O 154 (InGa2) 3.64 4.89 4.98 4.61 5.23 0.39", "O 156 (In2Ga2) 3.68 -2.85 -2.31 -2.18 -2.42 0.41", "O 151 (In2Ga) 3.76 6.12 6.10 5.72 6.30 0.57", "O 165 (In2Ga) 3.78 4.30 4.31 4.00 4.53 0.46", "O 93 (InGa3) 3.82 1.69 2.06 1.91 2.23 0.54", "Ga 42 (4 O) 3.90 -18.9 -16.9 -16.9 -17.5 0.18", "O 100 (In2Ga) 3.93 6.37 6.77 6.30 7.03 0.11"]}, "run_times": ["r²SCAN ground state, with core levels and field gradients, in VASP, 2 runs (180 to 181 atoms): 537 to 738 s each on 16 vCPUs (AMD EPYC).", "LAK ground state, with core levels and field gradients, in VASP (181 atoms): 839 s on 16 vCPUs (AMD EPYC).", "HSE06 ground state, with core levels and field gradients, in VASP (181 atoms): 4,014 s on 16 vCPUs (AMD EPYC)."]}